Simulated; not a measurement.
{"formula": "Y2MnCrO6", "space_group": "P2_1/c", "property": "Bader charges", "method": {"name": "r²SCAN+U (U = 1.7 eV on Mn and 1 eV on Cr), with Bader's analysis of the density", "program": "our DFT code", "known_error": "In our tests on over 100 crystals, our DFT code's and VASP's mean charges of an element differed by 0.01 e in the median, and by about 0.3 e at most, in perchlorates, where our DFT code's match a calculation with all the electrons."}, "notes": ["Sites are numbered by element in the order of the structure's list, and are given only where an element's atoms differ by 0.05 e or more.", "A Bader charge is not an oxidation state: in a salt it's usually smaller, and in an alloy it also counts how the atoms share the space.", "Our own script averages the atoms' charges, and gives any maximum of the density on a bond between two like atoms of a non-metal or metalloid to those atoms.", "The remaining notes are on the crystal's structure and ground state.", "In our tests on oxides, the gap in r²SCAN with a U missed measured ones by 0.5 eV on average, and was about as often too wide as too narrow.", "r²SCAN+U can choose the wrong magnetic order, or give one to a crystal that really has none."], "structure": {"cell": {"a": 5.291, "b": 5.679, "c": 9.047, "beta": 125.21}, "sites": [["Y", "4e", 0.2696, 0.074, 0.7506], ["Mn", "2a", 0, 0, 0], ["Cr", "2d", 0.5, 0, 0.5], ["O", "4e", 0.1359, 0.0372, 0.2445], ["O", "4e", 0.2535, 0.6838, 0.0568], ["O", "4e", 0.3649, 0.1953, 0.0524]], "relaxed_in": "r²SCAN+U (U = 1.7 eV on Mn and 1 eV on Cr)", "starting_structure": "a calculated one from the Materials Project"}, "values": {"mean_charges_e": {"Y": 2.24, "Mn": 1.81, "Cr": 1.84, "O": -1.36}, "charges_of_unlike_sites_e": {"O1": -1.32, "O2": -1.38, "O3": -1.36}, "mean_basin_volumes_Å3": {"Y": 11.9, "Mn": 7.6, "Cr": 7.5, "O": 12.0}}, "ground_state": {"method": "r²SCAN+U", "program": "our DFT code", "energy_above_hull_meV_per_atom": 26, "magnetic_order": "antiferromagnetic"}, "notes_on_the_results": {"notes": ["The remaining notes are on the crystal's structure and ground state.", "Another structure of this formula, one from the Materials Project in space group P2_1/c too but with its atoms arranged differently, lies 16 meV per atom below the crystal."]}, "run_times": {"this_property": ["Our DFT code, r²SCAN+U single point with Bader charges (40 atoms, 96 k-points, spin-polarised): 2.4 min on 16 vCPUs (AMD EPYC)."]}}